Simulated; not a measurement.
{"formula": "YCuO2", "space_group": "P6_3/mmc", "property": "point defect", "of": {"defect": "Y vacancy"}, "method": {"name": "r²SCAN supercell at one k-point, searched from several starting structures in PBEsol, corrected for its size, and set against HSE06's band edges", "program": "VASP 6.6.1, with our DFT code for the band edges and the permittivity, and pydefect 0.10.1 for the correction", "known_error": "This sort of defect wasn't checked systematically, but donors' levels deeper than 0.1 eV were 0.4 eV from measured ones on average, and anion vacancies' 0.6 eV, and localised holes were up to 0.8 eV too deep; formation energies were 0.5 eV off for Schottky and Frenkel pairs, nearly all in halides, and a like calculation of neutral oxygen vacancies was 0.8 eV off."}, "notes": ["Charges from +1 to −3 were calculated, in a supercell of 72 atoms whose images lie 10.6 Å apart. There, at one mean-value k-point, away from Γ, VASP relaxed 16 defect structures with PBEsol, and then, with r²SCAN, the best at each charge that the defect held. A relaxation stops, often at its first step in the second functional, once it is predicted to gain under 4 meV more in the first or 8 meV in the second, and that gain is counted. One that runs out of steps may have up to 50 meV left. The size correction (after Kumagai and Oba) uses a static permittivity of 7.7 to 11.6 by axis.", "At a charge of −1 or above, the vacancy's holes can bond the anions around it in many ways. So further starting structures brought those anions together, or moved one towards the empty site. The most promising new structures, if any, were also relaxed in r²SCAN, and count where it finds them clearly lower. A still lower one isn't ruled out.", "The remaining notes are on the crystal's structure and ground state.", "r²SCAN binds monovalent Cu in oxides too weakly against divalent Cu and the metal, by about 0.1 eV for each Cu atom in our test against measurement. So it makes Cu₂O unstable against CuO and Cu, though the real one is stable.", "r²SCAN puts Cu's and Ag's filled d levels too high, so such a compound's gap is typically 0.8 to 1.5 eV too narrow, and can close."], "caution": "Some of these results are doubtful; see the notes after them.", "structure": {"cell": {"a": 3.533, "c": 11.329}, "sites": [["Y", "2a", 0, 0, 0], ["Cu", "2c", "1/3", "2/3", 0.25], ["O", "4f", "1/3", "2/3", 0.0904]], "relaxed_in": "r²SCAN", "starting_structure": "a calculated one from the Materials Project"}, "values": {"host_band_gap_eV": 3.95, "stable_charges": [-1, -2, -3], "further_charges_may_be_stable": true, "transition_levels": [{"charges": "-1/-2", "above_valence_band_eV": null, "below_conduction_band_eV": null}, {"charges": "-2/-3", "above_valence_band_eV": 1.6, "below_conduction_band_eV": 2.35, "kind": "hole localised at the defect"}], "formation_energy_with_fermi_level_at_valence_band_top_eV": {"-1": null, "-2": 6.29, "-3": 7.89}, "formation_energy_with_fermi_level_in_mid_gap_eV": 1.97, "growth_for_these_energies": {"favours_the_defect": "most", "chemical_potentials_from_elements_at_0_K_eV": {"Y": -7.37}, "in_equilibrium_with": ["the phases into which the crystal would decompose, in its place", "elemental Cu", "solid CuO from the Materials Project", "solid Y₂O₃ from the Materials Project"]}, "unpaired_electrons": {"-2": 1, "-3": 0}, "capture_of_a_carrier": {"charge_before": -2, "captures": "electron", "zero_phonon_line_eV": 2.35, "relaxation_energy_eV": 0.56, "mean_phonon_energy_meV": 60, "huang_rhys_factor": 9.3, "classical_barrier_to_nonradiative_capture_eV": 1.42, "emission_peak_if_radiative_eV": 1.79, "emission_width_at_300_K_eV": 0.48}}, "ground_state": {"method": "r²SCAN", "program": "our DFT code", "energy_above_hull_meV_per_atom": 20, "magnetic_order": "none"}, "notes_on_the_results": {"notes": ["Aligned by the mean electrostatic potential, HSE06's valence-band top lies 0.72 eV below r²SCAN's, and its conduction-band bottom 0.22 eV above r²SCAN's, whose gap is 3.00 eV with the supercell's settings. Unless it is said below, a deep level stays put while those edges move, so its depth changes by that edge's shift.", "The level (−1/−2) isn't given: a further hole may well be held like the one before it, but this method can't show how deeply. At the level (−2/−3) the hole is localised on a single Cu (one with 2 O neighbours). Its energy is taken from the orbital that it empties, in the distorted cell with that orbital filled, since r²SCAN would spread it out, and moves with the valence-band top from r²SCAN to HSE06. It isn't known whether the defect can turn positive.", "At a charge of −3, its 6 nearest O (at first 2.28 Å away) move about 0.35 Å outwards. At a charge of −2 the defect has the localised hole. 63% of its orbital is on one Cu, with 22% on one O nearby. The Cu's 2 bonds to O, of 1.76 to 1.81 Å, shorten by 0.04 Å.", "These energies put the crystal 20 meV per atom above its competing phases of other formulas, which is within the functional's error, so it is taken as level with them, which narrows the chemical potentials' range or fixes them.", "At a charge of −2 the defect can capture an electron from the conduction-band bottom, which frees 2.35 eV. The atoms then move, by 2.2 amu^½ Å in mass-weighted distance, and give 0.56 eV to phonons, so the emission peaks at 1.79 eV. Of that relaxation, 0.20 eV is the correction for the cell's size, mostly for the ions' polarisation beyond it. The motion and its forces are only those within the cell. By the forces that set off that motion, the phonons' mean energy is 60 meV, and so the Huang–Rhys factor is 9.3. That makes the band 0.43 eV wide at half its height in the cold, and 0.48 eV at 300 K. The two states' parabolas cross 1.4 eV up, which is the classical barrier to capture without light. Any error in HSE06's gap passes into these energies. Stiff modes rule the phonons' mean energy, so the Huang–Rhys factor is a lower bound. The electron is taken from its band's edge, though by this method it first traps itself in this crystal, by perhaps 0.81 eV, which would lower the zero-phonon line by as much. In our tests in GaN, this method's emission peaks were 0.15 to 0.9 eV too low.", "These further numbers aren't settled. By r²SCAN's own states, at −1, −2 and −3, without the trapped one, (−1/−2) lies 0.43 eV inside the valence band. A carrier in a wide orbital is counted from its band edge there, and moves with it from r²SCAN to HSE06. The energy of so spread a hole depends on the cell. At its one k-point, the perfect crystal's highest filled level lies 0.04 eV below the valence-band top.", "With the Fermi level at the valence-band top, Cu on Y's site and a distant vacancy of Cu together cost 2.6 eV less, so there this vacancy may turn into such a pair. By this method a hole also traps itself in the perfect crystal, by 0.19 eV, so no more than the rest of its depth binds it to the defect. Whether a charge more positive than −1 is stable isn't known, since that turns on an energy that this method can't give.", "These numbers aren't settled, and are only for information. With the Fermi level at the valence-band top, the formation energy came out at 5.80 eV or less at a charge of 0 and 6.04 eV or less at −1. A bound isn't a run's energy, but that of the next charge with a weakly bound carrier added.", "O₂ is taken as no richer than at 1000 K and 1 bar, and all else is at 0 K. With the Fermi level less than 1.32 eV below the conduction-band bottom its energy is below zero, so it would form until it had pushed the Fermi level back.", "The size correction reaches 2.2 eV, so the energy at a charge of −3 is less sure. HSE06 often makes so wide a gap too narrow, by a few tenths of an eV or, in the widest, by over 2 eV, so levels may lie further from one edge or both than is given, and one just inside the true gap may be missed. The edges' error also passes into the formation energies of charged states, and of those with a shallow or localised carrier."]}, "run_times": {"this_property": ["Our DFT code, r²SCAN single point (8 atoms, 98 k-points): 5 s on 4 vCPUs (Intel Xeon 6975P-C).", "Our DFT code, HSE06 single point with band energies (8 atoms, 98 k-points, bands at 2 k-points): 18 s on 16 vCPUs (AMD EPYC).", "Our DFT code, r²SCAN single point with band energies (8 atoms, 192 k-points, bands at 4 k-points): 6 s on 4 vCPUs (AMD EPYC).", "Our DFT code, r²SCAN DFPT Γ-point phonons, permittivity and Born charges with their ground state (8 atoms, 98 k-points, further k-points of its own for the field's response): 65 s on 4 vCPUs (Intel Xeon Platinum 8259CL).", "pydefect, finite-size charge corrections, 21 runs: 2 to 4 s each on 4 vCPUs, summing to 50 s.", "Its runs, timed or not, include those on the perfect crystal, and any on an element, but not those behind its hull of competing phases."]}}